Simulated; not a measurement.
{"formula": "Sr2BiOsO6", "space_group": "C2/m", "property": "band gap", "method": {"name": "HSE06, without phonons or spin–orbit coupling", "program": "dft", "known_error": "In our one test on a magnet of a 4d or 5d metal HSE06's gap was about 2 eV wider than the measured one, and in 44 magnetic insulators of 3d metals it missed by 0.7 eV on average."}, "notes": ["Whether the gap is direct is judged in the zone of the magnetic cell, which is twice as large as the crystal's primitive cell and folds its bands.", "Spin–orbit coupling, which is left out, may change this gap.", "The remaining notes are on the crystal's structure and ground state.", "The magnetic orders were compared without spin–orbit coupling, which is strong on Os, and can change which is lowest.", "r²SCAN can choose the wrong magnetic order, or give one to a crystal that really has none."], "values": {"band_gap_eV": 2.01, "gap_type": "indirect", "least_direct_gap_eV": 2.28, "band_gap_with_spin_orbit_eV": null}, "structure": {"cell": {"a": 10.041, "b": 5.844, "c": 5.959, "beta": 124.22}, "sites": [["Sr", "4i", 0.2446, 0, 0.7287], ["Bi", "2a", 0, 0, 0], ["Os", "2d", 0, 0.5, 0.5], ["O", "4i", 0.275, 0, 0.1768], ["O", "8j", 0.0569, 0.2646, 0.3312]], "relaxed_in": "r²SCAN", "starting_structure": "a calculated one, made by putting other elements into a structure from the Materials Project or the Crystallography Open Database and relaxing it with the learned potential PET-OMat"}, "ground_state": {"method": "r²SCAN", "program": "dft", "energy_above_hull_meV_per_atom": 29, "band_gap_eV": 1.03, "band_gap_with_spin_orbit_eV": 0.77, "magnetic_order": "antiferromagnetic"}, "notes_on_the_results": {"notes": ["HSE06 with spin–orbit coupling isn't set up here for magnets. The change that the coupling makes in r²SCAN would leave a gap of 1.74 eV, but what it does to this partly filled shell there needn't hold in HSE06."]}, "run_times": {"this_property": ["HSE06 single point with band energies (20 atoms, 24 k-points, bands at 6 k-points, spin-polarised): 40 s on 16 vCPUs (Intel Xeon)."]}}